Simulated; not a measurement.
{"formula": "Ta6CN2", "space_group": "P-31m", "property": "Bader charges", "method": {"name": "r²SCAN, with Bader's analysis of the density", "program": "our DFT code", "known_error": "In our tests on over 100 crystals, our DFT code's and VASP's mean charges of an element differed by 0.01 e in the median, and by about 0.3 e at most, in perchlorates, where our DFT code's match a calculation with all the electrons."}, "notes": ["A Bader charge is not an oxidation state: in a salt it's usually smaller, and in an alloy it also counts how the atoms share the space.", "Our own script averages the atoms' charges, and gives any maximum of the density on a bond between two like atoms of a non-metal or metalloid to those atoms.", "Electrons between the atoms, as in an electride, count as an atom's unless the density has a maximum there.", "The values leave out spin–orbit coupling."], "values": {"mean_charges_e": {"Ta": 0.98, "C": -2.11, "N": -1.87}, "mean_basin_volumes_Å3": {"Ta": 15.1, "C": 10.8, "N": 9.8}}, "structure": {"cell": {"a": 5.318, "c": 4.937}, "sites": [["Ta", "6k", 0.3347, 0, 0.2477], ["C", "1a", 0, 0, 0], ["N", "2d", "1/3", "2/3", 0.5]], "relaxed_in": "r²SCAN", "starting_structure": "a calculated one, made by putting other elements into a structure from the Materials Project or the Crystallography Open Database and relaxing it with the learned potential PET-OMat"}, "ground_state": {"method": "r²SCAN", "program": "our DFT code", "energy_above_hull_meV_per_atom": 21, "magnetic_order": "none"}, "notes_on_the_results": {"notes": ["The remaining notes are on the crystal's structure and ground state.", "The crystal lies 21 meV per atom above another structure of this formula, one from our own calculations in space group P312."]}, "run_times": {"this_property": ["Our DFT code, r²SCAN single point with Bader charges (9 atoms, 10×10×10 k-mesh): 38 s on 4 vCPUs (AMD EPYC)."]}}